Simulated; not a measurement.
{"material": "AlN with Zn on 16.7% of the cation sites and Ti on 16.7% of the cation sites, as a (0001) film at -1% biaxial strain", "series": ["AlN with 8 X on cation sites and 8 Ti on cation sites, in a cell of 48 formula units, as a film at -1% strain: the element X changes", "AlN with n Zn on cation sites and n Ti on cation sites, in a cell of 48 formula units, as a film at -1% strain: the number n changes", "AlN with 8 Zn on cation sites and 8 Ti on cation sites, in a cell of 48 formula units, as a film: the strain changes", "AlN with 8 Zn on cation sites and 8 X on cation sites, in a cell of 48 formula units, as a film at -1% strain: the element X changes"], "method": "Plane-wave PAW DFT in our DFT code, with static nuclei, in a neutral periodic cell of 48 formula units, Al32Zn8Ti8N48. Structures were searched with the learned potential PET-MAD, which also proposed the steps, and relaxed on r²SCAN+rVV10's forces at the k-point (¼, ¼, ¼). Values in r²SCAN, PBEsol and LDA are each relaxed again in that functional, on its own lattice, and HSE06's are single points on the r²SCAN+rVV10 structures. Energies, gaps and charges are taken on four k-points that include Γ, after a search for lower electronic states, which also tries spin in the main method, and in the others if the gap is narrow. A gap is between the last filled and the first empty level there, a defect's included. The smooth cutoff is centred at 570 eV, or 510 eV in HSE06. The film is a bulk cell with no surfaces, whose plane is held at this strain from the same composition's stress-free wurtzite phase (positive is tensile). Its height is free. The cations are in one fixed quasi-random arrangement. Coordinations are Hoppe's effective ones, with their weighted bond lengths. The layered structure is the wurtzite's own cell, relaxed with each column's mean buckling held at zero, so it needn't be a minimum. Two cells' levels are lined up by the mean electrostatic potential at their N atoms. There is no vibrational, surface or interface energy.", "known_errors": ["The checks against measurements give mean differences, for r²SCAN+rVV10 unless another method is named. Our marks were set beforehand. A value's is in brackets, and changes between compositions or stresses have to be within 50% of their size, with 80% going the right way.", "The lattice constant a, against AlScN and GaScN films: 0.8% off on 13 values (mark 1%); the changes are 31% off; 9 of 9 go the right way. This met our marks.", "The ratio c/a, against AlScN, AlBN, GaScN and ZnMgO films: 0.9% off on 20 values (mark 1.5%); the changes are 33% off; 12 of 12 go the right way. This met our marks.", "The HSE06 gap, against AlScN, AlBN, AlYN and ZnMgO films: 12% off on 13 values (mark 10%); the changes are 39% off; 7 of 8 go the right way. This missed our marks.", "The dopant's share past which rock salt is lower than wurtzite, against where it first appears in films: 33% off on 4 values (mark 25%). This missed our marks. It's 49% against 35 to 40% in AlScN, 37% against 58% in ZnMgO, and 19% against 30% in AlCrN.", "Other dopants weren't checked, nor the effects of vacancies or strain.", "VASP's r²SCAN+rVV10 differs by 1% on 7 energies (of 339 meV per formula unit on average).", "In undoped crystals, on 33 energies (of 350 meV per formula unit on average), the differences from the RPA are 3% for r²SCAN+rVV10, 5% for r²SCAN, 9% for PBEsol, 6% for LDA and 4% for HSE06.", "A doped cell's stress-free phases are searched twice, the second time harder. So a lower form may remain.", "Another quasi-random arrangement of the dopants changed 36 energies between phases by 5% on average, and 27 meV per formula unit at most."], "energy_over_the_wurtzite_phase_meV_per_formula_unit": {"layered hexagonal (held flat)": {"r²SCAN+rVV10": 401.0, "r²SCAN": 405.8, "PBEsol": 364.7, "LDA": 371.4, "HSE06": 403.3, "methods_agree_on_the_sign": "yes"}}, "lowest_of_these": {"r²SCAN+rVV10": "wurtzite", "r²SCAN": "wurtzite", "PBEsol": "wurtzite", "LDA": "wurtzite", "HSE06": "wurtzite"}, "changes": {"from": "AlN with Zn on 16.7% of the cation sites and Ti on 16.7% of the cation sites, as a (0001) film at 0% biaxial strain", "the layered hexagonal (held flat) phase's energy over the wurtzite phase's, in meV per formula unit": {"r²SCAN+rVV10": 73.1, "r²SCAN": 71.3, "PBEsol": 71.4, "LDA": 75.0, "HSE06": 71.8, "methods_agree_on_the_sign": "yes"}, "the wurtzite phase's gap, in eV": {"r²SCAN+rVV10": -0.06, "r²SCAN": -0.06, "PBEsol": -0.06, "LDA": -0.06, "HSE06": -0.07, "methods_agree_on_the_sign": "yes"}, "the wurtzite phase's last filled and first empty levels, in eV": {"HSE06": [0.03, -0.04]}}, "phases": {"wurtzite": {"search": "PET-MAD relaxed 17 starts, of which 17 kept this phase, and r²SCAN+rVV10 refined 1.", "r²SCAN+rVV10": {"a_A": 3.132, "c_A": 5.069, "c_over_a": 1.618, "mean_u": 0.3797, "least_and_most_buckling_of_a_column_A": [0.49, 0.69], "volume_per_cation_site_A3": 21.53, "by_element": {"Al": {"coordination": 3.9, "bond_A": 1.882, "bader_charge_e": 2.5}, "Zn": {"coordination": 3.9, "bond_A": 2.013, "bader_charge_e": 1.11}, "Ti": {"coordination": 3.9, "bond_A": 1.913, "bader_charge_e": 2.03}, "N": {"coordination": 3.9, "bond_A": 1.903, "bader_charge_e": -2.19}}, "mean_stress_in_the_plane_GPa": -4.0}, "r²SCAN": {"a_A": 3.136, "c_A": 5.078}, "PBEsol": {"a_A": 3.136, "c_A": 5.072}, "LDA": {"a_A": 3.111, "c_A": 5.029}, "gap_eV": {"r²SCAN+rVV10": 1.51, "r²SCAN": 1.52, "PBEsol": 1.29, "LDA": 1.26, "HSE06": 2.42}}, "layered hexagonal (held flat)": {"r²SCAN+rVV10": {"a_A": 3.132, "c_A": 4.571, "c_over_a": 1.459, "mean_u": 0.5, "least_and_most_buckling_of_a_column_A": [0.0, 0.0], "volume_per_cation_site_A3": 19.41, "by_element": {"Al": {"coordination": 3.4, "bond_A": 1.808, "bader_charge_e": 2.52}, "Zn": {"coordination": 3.3, "bond_A": 1.899, "bader_charge_e": 1.13}, "Ti": {"coordination": 3.7, "bond_A": 1.875, "bader_charge_e": 2.03}, "N": {"coordination": 3.4, "bond_A": 1.831, "bader_charge_e": -2.21}}, "mean_stress_in_the_plane_GPa": -35.6}, "r²SCAN": {"a_A": 3.136, "c_A": 4.594}, "PBEsol": {"a_A": 3.136, "c_A": 4.563}, "LDA": {"a_A": 3.111, "c_A": 4.51}, "gap_eV": {"r²SCAN+rVV10": 0.67, "r²SCAN": 0.72, "PBEsol": 0.42, "LDA": 0.32, "HSE06": 1.64}, "last_filled_and_first_empty_levels'_shifts_from_the_wurtzite_phase_eV": {"HSE06": [0.59, -0.19]}}}, "r²SCAN+rVV10_structure_of_the_wurtzite_phase": {"cell_A": [[9.396, 0.0, 0.0], [0.0, 10.85, 0.0], [0.0, 0.0, 10.138]], "fractional_positions": {"Al": "0.9957 0.0025 0.9992; 0.1655 0.2458 0.0019; 0.0032 0.1637 0.2510; 0.9963 0.0032 0.5033; 0.1665 0.2465 0.5045; 0.9999 0.1671 0.7498; 0.1648 0.4124 0.7464; 0.9969 0.6698 0.2563; 0.1647 0.9243 0.2509; 0.9987 0.4986 0.5087; 0.9933 0.6675 0.7446; 0.1648 0.9232 0.7484; 0.3303 0.1647 0.2518; 0.5005 0.4102 0.2507; 0.5008 0.2455 0.5020; 0.3336 0.4981 0.0002; 0.5041 0.7518 0.9916; 0.5017 0.9247 0.2546; 0.5069 0.7560 0.5034; 0.5008 0.9165 0.7492; 0.8337 0.2447 0.9954; 0.6659 0.1625 0.2532; 0.6669 0.0001 0.5006; 0.8336 0.2453 0.5031; 0.6660 0.1644 0.7451; 0.8306 0.4140 0.7463; 0.6639 0.4993 0.9942; 0.8326 0.9230 0.2549; 0.6683 0.4988 0.5048; 0.8321 0.7548 0.5031; 0.6675 0.6671 0.7500; 0.8328 0.9196 0.7503", "Zn": "0.1678 0.4098 0.2550; 0.3406 0.9973 0.0018; 0.3388 0.0042 0.5039; 0.3346 0.1630 0.7471; 0.5034 0.4126 0.7482; 0.3365 0.6718 0.7493; 0.6669 0.9966 0.0003; 0.8253 0.7575 0.9982", "Ti": "0.9997 0.4989 0.9940; 0.1628 0.7552 0.9955; 0.1662 0.7550 0.5018; 0.4996 0.2469 0.9962; 0.3349 0.6681 0.2395; 0.3338 0.4965 0.5020; 0.8363 0.4127 0.2496; 0.6697 0.6685 0.2480", "N": "0.9980 0.0004 0.1890; 0.1642 0.2412 0.1865; 0.9991 0.1671 0.4381; 0.1618 0.4177 0.4518; 0.9987 0.0035 0.6881; 0.1550 0.2532 0.6876; 0.0002 0.1685 0.9392; 0.1689 0.4149 0.9393; 0.9931 0.5086 0.1863; 0.1592 0.7531 0.1932; 0.9966 0.6633 0.4431; 0.1513 0.9132 0.4359; 0.9975 0.5001 0.6951; 0.1525 0.7561 0.6871; 0.0037 0.6611 0.9322; 0.1562 0.9156 0.9365; 0.3327 0.9981 0.2040; 0.5018 0.2474 0.1932; 0.3321 0.1797 0.4354; 0.5074 0.4155 0.4372; 0.3325 0.9869 0.6959; 0.5101 0.2447 0.6817; 0.3315 0.1740 0.9486; 0.4977 0.4190 0.9521; 0.3433 0.5017 0.1903; 0.5035 0.7550 0.1868; 0.3403 0.6700 0.4334; 0.5123 0.9116 0.4363; 0.3231 0.4978 0.6833; 0.5114 0.7515 0.6844; 0.3320 0.6659 0.9586; 0.5022 0.9064 0.9315; 0.6683 0.0010 0.2010; 0.8340 0.2471 0.1874; 0.6696 0.1672 0.4387; 0.8355 0.4152 0.4401; 0.6686 0.9998 0.6867; 0.8342 0.2500 0.6891; 0.6700 0.1746 0.9321; 0.8304 0.4139 0.9395; 0.6673 0.4959 0.1885; 0.8348 0.7537 0.2042; 0.6696 0.6643 0.4377; 0.8350 0.9178 0.4424; 0.6786 0.5058 0.6862; 0.8321 0.7519 0.6887; 0.6592 0.6589 0.9379; 0.8437 0.9223 0.9317"}}, "run_times": ["one phase's search with PET-MAD, and its r²SCAN+rVV10 relaxations in our DFT code, 2 runs (96 atoms): 131 to 194 s each on 8 vCPUs (AMD EPYC).", "one phase's r²SCAN+rVV10 relaxations in our DFT code as a clamped film, with starts and steps from PET-MAD (96 atoms): 143 s on 8 vCPUs (Intel Xeon).", "one route's r²SCAN+rVV10 relaxations and elastic bands in our DFT code, with starts and steps from PET-MAD (96 atoms): 617 s on 8 vCPUs (AMD EPYC 9755).", "r²SCAN+rVV10 single points in our DFT code, with a search for lower electronic states and Bader charges (96 atoms): 674 s on 8 vCPUs (AMD EPYC 9755).", "the phases, bands and saddle relaxed again in r²SCAN, in our DFT code, with steps from PET-MAD (96 atoms): 412 s on 8 vCPUs (AMD EPYC 9755).", "r²SCAN single points in our DFT code, with a search for lower electronic states (96 atoms): 336 s on 8 vCPUs (AMD EPYC 9755).", "the phases, bands and saddle relaxed again in PBEsol, in our DFT code, with steps from PET-MAD (96 atoms): 360 s on 8 vCPUs (AMD EPYC 9755).", "PBEsol single points in our DFT code, with a search for lower electronic states (96 atoms): 214 s on 8 vCPUs (AMD EPYC 9755).", "the phases, bands and saddle relaxed again in LDA, in our DFT code, with steps from PET-MAD (96 atoms): 547 s on 8 vCPUs (AMD EPYC 9755).", "LDA single points in our DFT code, with a search for lower electronic states (96 atoms): 260 s on 8 vCPUs (AMD EPYC 9755).", "HSE06 single points in our DFT code, with a search for lower electronic states (96 atoms): 75 s on one H100."]}